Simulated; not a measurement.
{"formula": "FePt2", "space_group": "P-62m", "property": "relaxed structure and formation energy", "method": {"name": "r²SCAN", "program": "our DFT code", "known_error": "On magnetic metals in our tests, it missed measured formation enthalpies by 0.08 eV per atom and volumes by 2% on average. Its competing phases and elements may have used any of our builds. Put on one zero, their energies agreed within 0.13 meV per atom in nine of ten, but about one magnetic run in fifty ended in another state."}, "notes": ["A learned potential took the relaxation's first steps, and DFT finished it. No distortion of lower symmetry was looked for, except any that an order of spins or orbitals brings, so the crystal may be unstable against one.", "The values with spin–orbit coupling rest on a further run, with no atom moved and the spins started along c. All the others leave it out. In our tests on six compounds, our DFT code and VASP differed by 0.01 eV per atom on average in the coupling's effect on the formation energy.", "The hull is built from a list of measured and predicted phases of these elements, in the same method. Most of those were relaxed by a learned potential and then loosely by DFT, which in a few left the potential's cell as it was.", "In our tests the cohesive energies of 22 transition metals missed by 0.4 eV per atom on average, and a compound carries its elements' errors in proportion.", "The states at the Fermi level are averaged over about 0.1 eV.", "A label such as Fe1 counts that element's sites, in the structure's order.", "The formation energy is relative to ferromagnetic bcc Fe and fcc Pt.", "r²SCAN puts the magnetic metals Cr, Fe and Co too low in energy beside many of their compounds, so one that has been made can seem unstable, most of all where that element is among its competing phases. In our tests, the formation energies of CoSb, Co₂P, Zr₂Co, HfCo₂, FeGe, FeSi and Cr₃Si lay about 0.1 to 0.2 eV per atom above measured ones, but those of Pt's alloys with Cr or Fe (CrPt₃, FePt, FePt₃ and Fe₃Pt) lay about as far below.", "r²SCAN can give a metal moments that are too large, or that the real one lacks, and can choose the wrong order."], "structure": {"cell": {"a": 7.39, "c": 2.751}, "sites": [["Fe", "1a", 0, 0, 0], ["Fe", "2d", "1/3", "2/3", 0.5], ["Pt", "3f", 0.366, 0, 0], ["Pt", "3g", 0.7031, 0, 0.5]], "relaxed_in": "r²SCAN", "before_relaxation": {"source": "a calculated one from the Alexandria database", "space_group": "P-62m", "cell": {"a": 7.412, "c": 2.783}, "sites": [["Fe", "1a", 0, 0, 0], ["Fe", "2d", "1/3", "2/3", 0.5], ["Pt", "3f", 0.3662, 0, 0], ["Pt", "3g", 0.7029, 0, 0.5]]}}, "values": {"formation_energy_eV_per_atom": -0.271, "energy_above_hull_meV_per_atom": 41, "cohesive_energy_eV_per_atom": 5.61, "band_gap_eV": 0.0, "states_at_fermi_level_per_eV_per_atom": 0.55, "unenhanced_sommerfeld_coefficient_mJ_per_K2_per_mol_of_atoms": 1.31, "density_g_per_cm3": 17.08, "volume_Å3_per_atom": 14.45, "magnetic_order": "ferromagnetic", "kind_of_order_is_decided_in_this_method": true, "net_moment_μB_per_formula_unit": 4.01, "formation_energy_with_spin_orbit_eV_per_atom": -0.247, "band_gap_with_spin_orbit_eV": 0.0, "states_at_fermi_level_with_spin_orbit_per_eV_per_atom": 0.59, "dimensions_of_bonding": 3, "is_polar": false, "nearest_neighbours_Å": {"Fe–Pt": 2.59}, "neighbours": {"Fe1": "9 Pt (6 at 2.59 and 3 at 2.70 Å) and 2 Fe at 2.75 Å", "Fe2": "9 Pt (3 at 2.61 and 6 at 2.72 Å) and 2 Fe at 2.75 Å", "Pt1": "5 Fe (1 at 2.70 and 4 at 2.72 Å) and 8 Pt (2 at 2.75, 4 at 2.84 and 2 at 2.85 Å)", "Pt2": "4 Fe (2 at 2.59 and 2 at 2.61 Å) and 8 Pt (2 at 2.75, 4 at 2.84 and 2 at 2.85 Å) [anticuboctahedron]"}, "lowest_mixture_of_other_formulas": [{"formula": "FePt3", "space_group": "Pm-3m", "share_of_atoms": 0.667, "formation_energy_eV_per_atom": -0.297, "structure_is_from": "the Materials Project"}, {"formula": "FePt", "space_group": "P4/mmm", "share_of_atoms": 0.333, "formation_energy_eV_per_atom": -0.341, "structure_is_from": "the Materials Project"}], "energy_above_that_mixture_meV_per_atom": 41}, "notes_on_the_results": {"notes": ["Another structure of this formula, one from Alexandria in space group I4/mmm, lies 37 meV per atom below the crystal. That structure has a formation energy of −0.308 eV per atom and 14.4 Å³ per atom, and is listed with 3 atoms in its primitive cell. On its own mesh of k-points, that structure's gap is zero in r²SCAN."]}, "run_times": {"relaxation_and_ground_state": ["The learned potential PET-OMat, first guess at the structure, which DFT may not use (9 atoms): 8 s on 4 vCPUs (Intel Xeon).", "Our DFT code, r²SCAN single point, 10 runs (9 atoms): from 12 s (378 k-points, light settings) to 51 s (882 k-points, spin-polarised) on 4 vCPUs (AMD EPYC), summing to 3.7 min.", "Our DFT code, r²SCAN single point, 8 runs (spin-polarised): from 12 s (18 atoms, 189 k-points, light settings) to 91 s (36 atoms, 168 k-points, light settings) on 16 vCPUs, summing to 5.5 min.", "Our DFT code, r²SCAN relaxation, 4 runs (spin-polarised): from 14 s (9 atoms, 350 k-points, 5 steps) to 33 s (18 atoms, 160 k-points, 4 steps) on 16 vCPUs (AMD EPYC), summing to 1.7 min.", "Our DFT code, r²SCAN single point with band energies (9 atoms, 882 k-points, bands at 168 k-points, spin-polarised): 23 s on 16 vCPUs (AMD EPYC).", "Our DFT code, r²SCAN single point with density of states (9 atoms, 176 k-points, 1,408-point k-mesh for the density of states, spin-polarised): 20 s on 16 vCPUs (AMD EPYC).", "Our DFT code, r²SCAN+SOC single point with density of states (9 atoms, 176 k-points, 1,408-point k-mesh for the density of states): 24 s on 16 vCPUs (AMD EPYC).", "Together these used 2.5 vCPU-hours."]}}